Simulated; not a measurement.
{"formula": "GdPoAt", "space_group": "Pmmn", "property": "magnetic ground state among collinear orders", "method": {"name": "r²SCAN+rVV10", "program": "dft", "known_error": "On compounds whose moments are Gd's in our tests, it told rightly whether a magnet has a net moment or is an antiferromagnet in 74 of 88, and gave a net moment to 14 of the 68 antiferromagnets."}, "notes": ["The moments are spins alone, and a site's is that within a sphere whose radius is about 0.4 of its atom's shortest bond.", "The values with spin–orbit coupling rest on a further run, with no atom moved and the spins started along c. All the others leave it out.", "Nearly all the compounds of At and Po from which the hull is built are copies of like elements' compounds, so a missing competing phase is likelier than usual.", "Spin–orbit coupling, left out unless a result names it, is strong in At. In our r²SCAN tests it raised four astatides' formation energies by 0.2 eV per At atom, lowered KAtF₄'s by as much, and narrowed the astatides' gaps by up to 0.9 eV.", "The ground state's band edges weren't searched for again with spin–orbit coupling, so its gap with that may be too wide. The ground state's two gaps alone don't show whether spin–orbit coupling has inverted the bands.", "Without spin–orbit coupling, the gap in r²SCAN+rVV10 of a compound of Pb, Bi or Po can be far wider than the real one, as it is in PbTe and Bi₂Te₃.", "With spin–orbit coupling a gap in r²SCAN+rVV10 is usually too narrow, unless the bands are inverted, so it needn't be nearer the real one than the gap without."], "caution": "Some of these results are doubtful; see the notes after them.", "values": {"magnetic_order": "antiferromagnetic", "kind_of_order_is_decided_in_this_method": true, "net_moment_μB_per_formula_unit": 0.0, "site_moments_μB": {"Gd": [7.04, -7.04]}, "with_spin_orbit": {"sizes_of_spin_moments_μB": {"Gd": 7.01}}, "without_it_on_the_same_k_points": {"sizes_of_spin_moments_μB": {"Gd": 7.04}}, "list_of_orders": [{"order": "the ground state's order (spins opposed in all of the Gd–Gd pairs at 4.43 Å, half at 4.50 Å, all at 6.30 Å and half at 7.60 Å)", "energy_meV_per_magnetic_atom": -4.8}, {"order": "spins opposed in none of the Gd–Gd pairs at 4.43 Å, half at 4.50 Å, all at 6.30 Å and half at 7.60 Å", "energy_meV_per_magnetic_atom": -4.6}, {"order": "spins opposed in none of the Gd–Gd pairs at 4.43 Å, all at 4.50 Å, none at 6.30 Å and none at 7.60 Å", "energy_meV_per_magnetic_atom": -1.4}, {"order": "spins opposed in none of the Gd–Gd pairs at 4.43 Å, all at 4.50 Å, none at 6.30 Å and all at 7.60 Å", "energy_meV_per_magnetic_atom": -1.4}, {"order": "parallel spins", "energy_meV_per_magnetic_atom": 0}]}, "structure": {"origin_choice": 2, "cell": {"a": 4.435, "b": 6.303, "c": 8.859}, "sites": [["Gd", "2a", 0.25, 0.25, 0.1311], ["Po", "2b", 0.25, 0.75, 0.1269], ["At", "2b", 0.25, 0.75, 0.6157]], "relaxed_in": "r²SCAN+rVV10", "starting_structure": "a guess, made by putting other elements into another crystal's structure, with its cell estimated from like compounds, by learned potentials and a fit to DFT's volumes"}, "ground_state": {"method": "r²SCAN+rVV10", "program": "dft", "energy_above_hull_meV_per_atom": 5}, "notes_on_the_results": {"notes": ["By their coarse meshes of k-points, the list's energies can be several meV off.", "The crystal's relaxation moved far from the starting structure.", "Spins are opposed in all of the Gd–Gd pairs at 4.44 Å and in half at 4.50 Å. The spins form alternating (110) layers, 3.6 Å apart.", "This is the lowest state found from 12 collinear starts. The list's distances and energies, per Gd, are from rougher runs with fewer k-points, on the structure relaxed from parallel spins. With the two compared states relaxed and with the full k-points, this state lies 4.2 meV per Gd below parallel spins. The list leaves out further states, from −1.2 up."]}}